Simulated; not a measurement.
{"series": "Loss of C2Me2 from MCp(C2Me2)(CO) as a neutral molecule, in the gas", "what_changes": "the central atom, M", "about": "These values are gathered from the members' own records, and the series may have further members that aren't given here. A pair of members is compared in the methods that have both. The methods disagree on it if two put it in opposite orders, each by more than any stated margin, and it's otherwise too close to tell if one is within that margin. Signs are counted likewise. A percentage is null where the mean size is within the margin. Agreement between methods doesn't show that they're right.", "quantities": [{"quantity": "the reaction's enthalpy at 298 K, in kJ/mol", "methods_and_checks": ["Single points, in Gaussian bases, on PBE0-D3(BJ) structures, with shared vibrational and spin–orbit terms. CCSD(T) is in a triple-zeta basis, with MP2's correction to quadruple zeta. A member may never have been made. The check that follows covers only the members that are marked as within it. On 25 measured binding enthalpies of neutral ligands (mostly CO on transition metals, and amines and ethers on group 13), ωB97M-V is off by a mean of 13 kJ/mol (12%), and misses the marks that were set beforehand."], "members": [{"member": "CoCp(C2Me2)(CO)", "note": "It's within the check. ωB97M-V's reaction energy is 64 kJ/mol below CCSD(T)'s 143 (both electronic), so the main value is unsure. CCSD(T) is unsure for CoCp(CO), whose T1 diagnostic is 0.040. Its own record has more doubts.", "ωB97M-V": 72.4, "PBE0-D3(BJ)": 79.6, "r²SCAN-D4": 126.9, "ωB97M(2)": 238.3, "CCSD(T)": 135.9}, {"member": "RhCp(C2Me2)(CO)", "note": "The DFT code warned of RhCp(CO) in r²SCAN-D4 (changed spin), so that method's value is less sure. In ωB97M-V the triplet of RhCp(CO) is only 9 kJ/mol higher, which is too little to be sure of its spin.", "ωB97M-V": 172.2, "PBE0-D3(BJ)": 188.6, "r²SCAN-D4": 197.0, "ωB97M(2)": 196.3, "CCSD(T)": 191.2}, {"member": "IrCp(C2Me2)(CO)", "note": "In ωB97M-V the broken-symmetry singlet (a mixture of spins, with ⟨S²⟩ = 0.63 in ωB97M-V) of IrCp(CO) is only 8 kJ/mol higher, which is too little to be sure of its spin.", "ωB97M-V": 230.8, "PBE0-D3(BJ)": 244.3, "r²SCAN-D4": 236.9, "ωB97M(2)": 255.5, "CCSD(T)": 245.9}], "agreement": {"margin": 4.0, "all methods": {"on_each_member's_sign": {"agree": 3, "disagree": 0}, "on_each_pair's_order": {"agree": 2, "disagree": 1}}, "PBE0-D3(BJ) against ωB97M-V": {"on_each_member's_sign": {"agree": 3, "disagree": 0}, "on_each_pair's_order": {"agree": 3, "disagree": 0}, "mean_difference": 12.4, "mean_absolute_difference_as_percent_of_the_mean_size": 7.8, "mean_absolute_difference_in_changes_between_members_as_percent_of_their_mean_size": 5.8}, "r²SCAN-D4 against ωB97M-V": {"on_each_member's_sign": {"agree": 3, "disagree": 0}, "on_each_pair's_order": {"agree": 3, "disagree": 0}, "mean_difference": 28.5, "mean_absolute_difference_as_percent_of_the_mean_size": 18.0, "mean_absolute_difference_in_changes_between_members_as_percent_of_their_mean_size": 30.6}, "ωB97M(2) against ωB97M-V": {"on_each_member's_sign": {"agree": 3, "disagree": 0}, "on_each_pair's_order": {"agree": 2, "disagree": 1}, "mean_difference": 71.6, "mean_absolute_difference_as_percent_of_the_mean_size": 45.2, "mean_absolute_difference_in_changes_between_members_as_percent_of_their_mean_size": 89.5}, "CCSD(T) against ωB97M-V": {"on_each_member's_sign": {"agree": 3, "disagree": 0}, "on_each_pair's_order": {"agree": 3, "disagree": 0}, "mean_difference": 32.5, "mean_absolute_difference_as_percent_of_the_mean_size": 20.5, "mean_absolute_difference_in_changes_between_members_as_percent_of_their_mean_size": 30.6}}}]}